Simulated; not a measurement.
{"formula": "BaS2F10", "space_group": "C2/c", "property": "band gap", "method": {"name": "HSE06, without phonons or spin–orbit coupling, but for the values that name the coupling", "program": "dft"}, "notes": ["HSE06's band edges were sought on its k-mesh, at points where the ground state's bands lie at or near their edges, and where its own levels pointed to a narrower gap. So a place that symmetry doesn't fix is usually taken from those bands, and is only rough.", "Coordinates of k are in the reciprocal axes of the conventional cell."], "caution": "The crystal's structure or ground state is in some doubt; see the notes after the results.", "values": {"band_gap_eV": 6.39, "gap_type": "direct", "valence_top_at": "near k = (1, 0.44, 0)", "conduction_bottom_at": "near k = (1, 0.44, 0)", "least_direct_gap_eV": 6.39, "band_gap_with_spin_orbit_eV": 6.39}, "structure": {"cell": {"a": 16.582, "b": 4.503, "c": 10.429, "beta": 108.05}, "sites": [["Ba", "4e", 0, 0.0813, 0.25], ["S", "8f", 0.1506, 0.4371, 0.5455], ["F", "8f", 0.064, 0.2698, 0.5421], ["F", "8f", 0.0707, 0.4088, 0.8663], ["F", "8f", 0.1154, 0.2915, 0.137], ["F", "8f", 0.1665, 0.1372, 0.4548], ["F", "8f", 0.1998, 0.2743, 0.6832]], "relaxed_in": "r²SCAN+rVV10", "starting_structure": "a guess, made by putting other elements into another crystal's structure, and relaxing or resizing it with learned potentials"}, "ground_state": {"method": "r²SCAN+rVV10", "program": "dft", "energy_above_hull_meV_per_atom": 84, "band_gap_eV": 5.11, "magnetic_order": "none"}, "notes_on_the_results": {"notes": ["The valence bands are as high at Γ, to within 0.01 eV.", "The conduction bands are as low at the zone-boundary point k = (0.5, 0.5, −0.5), to within 0.01 eV.", "Spin–orbit coupling doesn't change the gap in r²SCAN on this structure, and so is taken not to change HSE06's.", "The remaining notes are on the crystal's structure and ground state.", "The crystal's relaxation moved far from the starting structure."], "on_the_method": {"known_error": "In our tests on 19 halides to which it gave over 6 eV, HSE06 was 2 eV narrower than the measured gap on average."}}, "run_times": {"this_property": ["HSE06 single point with band energies (26 atoms, 16 k-points, bands at 5 k-points): 17 s on 16 vCPUs (AMD EPYC).", "r²SCAN single point (26 atoms, 25 k-points): 11 s on 4 vCPUs (AMD EPYC).", "r²SCAN single point (26 atoms, 120 k-points): 11 s on 16 vCPUs (AMD EPYC).", "r²SCAN single point with band energies, 3 runs (26 atoms, 25 k-points): from 8 s (bands at 15 k-points) to 17 s (bands at 66 k-points) on 16 vCPUs (AMD EPYC), summing to 35 s.", "r²SCAN+SOC single point with band energies (26 atoms, 25 k-points, with a search for the band edges over many further k-points): 25 s on 16 vCPUs (AMD EPYC).", "Together these used 24 vCPU-minutes.", "Of these, the runs added for a study of the band edges with spin–orbit coupling (methods run: r²SCAN, r²SCAN+SOC) used 20 vCPU-minutes.", "A calculation may also rest on runs that weren't added for it."]}}